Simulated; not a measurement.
{"formula": "ZrTiMoO6", "space_group": "Pc", "property": "lattice thermal conductivity", "of": {"temperature_K": 600}, "method": {"name": "the phonons' Boltzmann equation with three-phonon, four-phonon and isotope scattering but none by spins, and wave-like tunnelling between branches, on forces from r²SCAN+U", "program": "The DFT code, phono3py 4.13 and FourPhonon 1.3, with our own scripts for the force constants", "known_error": "Our test against measurement left out runs that failed such a check."}, "notes": ["Zr and Ti are ordered here on sites with like surroundings, over which a real sample may mix them at random. The conductivity is the ordered model's. Scattering by disorder is left out, so the disordered alloy's may be several times lower, above all where it mixes unlike masses.", "The forces are those of the ferromagnetic state that was calculated, at 0 K. Heat that the spins carry is left out, and so is their scattering of phonons. That scattering would lower the lattice's part, above all where the spins are disordered. In our test at 300 K, MnF₂, MnO and MnTe, and NiO and Fe₂O₃ with a U, came out at 0.7 to 1.4 times their measured conductivities, but Cr₂O₃ at 3.4 times.", "Wavevectors q are in the reciprocal axes of the conventional cell.", "The remaining notes are on the crystal's structure and ground state.", "The gap in r²SCAN+U may be too narrow, but a U on Mo or W can also open a gap in a crystal that is really a metal.", "r²SCAN+U can choose the wrong magnetic order, or give one to a crystal that really has none.", "With a U, an order of the d orbitals can distort a crystal far more than it really does."], "caution": "Some of these results are doubtful; see the notes after them.", "structure": {"cell": {"a": 4.721, "b": 4.727, "c": 10.459, "beta": 116.15}, "sites": [["Zr", "2a", 0, 0.2488, 0], ["Ti", "2a", 0.3245, 0.2521, 0.3345], ["Mo", "2a", 0.6658, 0.2478, 0.6679], ["O", "2a", 0.0399, 0.0386, 0.8341], ["O", "2a", 0.3046, 0.4444, 0.4929], ["O", "2a", 0.3718, 0.0534, 0.1754], ["O", "2a", 0.6278, 0.4473, 0.8291], ["O", "2a", 0.6852, 0.069, 0.4979], ["O", "2a", 0.979, 0.447, 0.1764]], "relaxed_in": "r²SCAN+U (U = 1.4 eV on Ti and 2.7 eV on Mo)", "starting_structure": "a calculated one from the Alexandria database"}, "values": {"conductivity_W_per_m_K": null}, "ground_state": {"method": "r²SCAN+U", "program": "dft", "energy_above_hull_meV_per_atom": 61, "magnetic_order": "ferromagnetic", "kind_of_order_is_decided_in_this_method": false}, "notes_on_the_results": {"notes": ["The conductivity isn't settled, since the fitted force constants miss the cubic forces by 26.8%, where the limit is 25%. That is a failure of the fit, which in a magnet or a metal can come of the electrons changing their state as the atoms move.", "The solution itself came to 3.70 W/(m K), as a mean over directions. That and the figures below may be far off, and count as no values. The force constants were fitted to the forces in 70 randomly displaced supercells, with Born charges found by perturbation theory with PBEsol+U, on the crystal as relaxed in that, with a U of 4.38 eV on Mo.", "By direction, the solution came to 3.42 W/(m K) along a, 3.34 along b and 4.28 along c.", "The heat capacity is 3.30 MJ/(m³ K). In displacements as large as classical thermal motion's, the cubic forces are 21% of the harmonic ones. The strongest bonds set that figure, which says little of a loosely held atom. Over all the modes, most of which carry little heat, the phonons' widths are on average 6.3% of their frequencies. Four-phonon collisions make 13% of the scattering of those that carry the heat.", "Half of the heat is carried by phonons below 76 cm⁻¹, and nine tenths below 234, in a spectrum that reaches 783. Half is carried by free paths of over 11 nm, in modes that hold 0.66% of the heat capacity. Half is carried by phonons that are faster than 3.8 km/s, and half by those that live longer than 2.2 ps. These medians follow whichever modes still carry the heat, so more scattering can raise them.", "By frequency, in steps of 50 cm⁻¹ from zero, the shares of the heat are 21, 40, 15, 10, 5, 3 and 2%, with 4% above 350. By branch, counted from the lowest at each wavevector, the first 6 carry 30, 17, 16, 4, 4 and 3%, and the other 48 together 27%.", "These are the 8 modes with the largest shares of the heat on this mesh of 405 wavevectors, each with its number of equivalent wavevectors, its frequency, speed and lifetime, and their joint share: branch 3 at q = (0, 0, 1/5), ×2, 63 cm⁻¹, 8.8 km/s, 9.8 ps, 4.5%; branch 1 at q = (0, 1/9, 0), ×2, 34 cm⁻¹, 4.1 km/s, 23 ps, 2.8%; branch 1 at q = (0, 0, 1/5), ×2, 30 cm⁻¹, 4.0 km/s, 27 ps, 2.6%; branch 1 at q = (1/9, 0, −1/5), ×2, 35 cm⁻¹, 4.0 km/s, 22 ps, 2.5%; branch 2 at q = (0, 0, 1/5), ×2, 31 cm⁻¹, 4.1 km/s, 24 ps, 2.4%; branch 1 at q = (1/9, 0, 0), ×2, 36 cm⁻¹, 4.0 km/s, 19 ps, 2.2%; branch 1 at q = (0, 1/9, 1/5), ×4, 42 cm⁻¹, 3.8 km/s, 12 ps, 2.1%; branch 3 at q = (1/9, 0, −1/5), ×2, 66 cm⁻¹, 7.6 km/s, 5.2 ps, 2.1%. The modes nearest Γ also stand for the longer waves that the mesh misses, so their shares, and those of the lowest frequencies, depend on the mesh.", "It would be 11% higher without four-phonon scattering, the same with one isotope of each element, and the same by relaxation times. Tunnelling between modes gives 30% of it, or 1.1 W/(m K), which is left out of the shares of the heat above. Our own correction for the longest sound waves, which phono3py's mesh samples poorly, gives 11% of the conductivity. In grains of 100 nm, whose walls scatter every phonon, it is 3.18 W/(m K), or 86% as much. That includes 1.1 W/(m K) of tunnelling, which was calculated again with the walls' scattering added to the modes' widths. Of the heat in those grains, tunnelling aside, half is carried below 96 cm⁻¹ and nine tenths below 258, and the lowest three branches carry 55%. With tunnelling, the conductivity within such a grain is 2.96 W/(m K) along a, 2.93 along b and 3.60 along c. Tunnelling isn't calculated again for the mean values without four-phonon scattering and with one isotope of each element, but is held at 1.1 W/(m K).", "By the fitted force constants, the lowest optical mode at Γ is 87 cm⁻¹, moving the atoms mostly along a, with 74% of its kinetic energy on Zr and 14% on Ti; and the lowest mode of the waves that double the cell, at q = (0, 0, 1/2), is 62 cm⁻¹, with 48% of its kinetic energy on Zr, 25% on Mo, 14% on O and 13% on Ti. A mode can be low because its atoms are heavy, so these shares needn't show which atom is held most loosely.", "At 600 K its phonons are strongly damped. Heat then also shifts their frequencies, which is left out, and can change the value by a third or more.", "A separate calculation of its harmonic spectrum, by frozen waves, found no imaginary mode at its own wavevectors.", "The remaining notes are on the crystal's structure and ground state.", "The crystal's relaxation began in space group P4_2nm with 18 atoms in the primitive cell, and didn't keep that symmetry.", "The gap depends on the magnetic order: on the k-points of the final runs in r²SCAN+U, an order with opposed spins at +1.4 meV per Mo has a gap about 0.4 eV wider than the given order's."]}, "run_times": {"this_property": ["Drawing of randomly displaced supercells: 4 s on 4 vCPUs (Intel Xeon).", "r²SCAN+U single point, 74 runs (spin-polarised): from 1.7 min (144 atoms, 4 k-points) to 13 min (180 atoms, 9 k-points) on 16 vCPUs, summing to 5.9 h.", "PBEsol+U single point, 2 runs (36 atoms, 24 k-points, spin-polarised): 70 to 82 s each on 4 vCPUs (Intel Xeon).", "PBEsol+U single point (18 atoms, 180 k-points, spin-polarised): 31 s on 16 vCPUs (Intel Xeon).", "PBEsol+U search for the lowest filling of the orbitals (36 atoms, 6 k-points, spin-polarised, light settings): 8.7 min on 4 vCPUs (Intel Xeon).", "PBEsol+U relaxation, 2 runs (36 atoms, spin-polarised): 56 s (90 k-points, 2 steps) and 83 s (24 k-points, 11 steps) on 16 vCPUs (Intel Xeon).", "PBEsol+U single point with band energies, 3 runs (18 atoms, 180 k-points, spin-polarised): from 23 s (bands at 24 k-points) to 56 s (bands at 115 k-points) on 16 vCPUs (Intel Xeon), summing to 1.9 min.", "PBEsol+U DFPT permittivity and Born charges with their ground state (18 atoms, 120 k-points, further k-points of its own for the field's response, spin-polarised): 3.7 min on 16 vCPUs (Intel Xeon).", "phono3py and FourPhonon, phonon Boltzmann transport with three-phonon scattering and randomly sampled four-phonon processes, after a fit of force constants to given forces (18 atoms, 405 three-phonon q-points): 10 min on 16 vCPUs (Intel Xeon).", "Together these used 101 vCPU-hours."]}}